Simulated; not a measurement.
{"formula": "Cs2Zn3O4", "space_group": "Ibam", "property": "orbital make-up of the electronic states", "method": {"name": "r²SCAN, with Löwdin's projections of the states", "program": "our DFT code", "known_error": "In our tests on 61 crystals, our DFT code and VASP agreed within 0.05 eV on a centre and 1 point on a share nine times in ten, but another choice of orbitals often changes a share by 10 to 60% of itself, and typically moves a centre by 0.1 eV, or by 0.3 for an early metal's d and 0.7 for a metal's p."}, "notes": ["Our DFT code projects the states on free atoms' orbitals, made orthogonal by Löwdin's method, and our own script averages over energy, so counts and shares are approximate.", "A shell's centre is the mean energy of the middle 80% of its filled states, over all its element's atoms, and its marks are the means around their 10% and 90% points. Its count includes its share of the bonds, so a formally empty shell has one too.", "What a shell has below the lowest energy that is counted, as in the 2s bands of N, O and F, is left out, so its count can be short.", "In our tests against measurement (in arXiv:1505.05245 and arXiv:2007.11150), r²SCAN put the d states of Zn and Cd 1.6 to 3.2 eV too high.", "Energies are from the valence-band top, and states are counted down to −12 eV, or −17 for Cs 5p and Zn 3d. A shell may have gaps between its marks, so its centre is a mean and needn't be a level. Weight in a distant band can pull a mark far out, and the centre too.", "The shares of the highest filled and the lowest empty state are means over any states that are degenerate with them. Those within 0.3 eV can differ, since a flatter band nearby can outweigh that state.", "The empty d shell of Cs isn't projected on, so the other atoms' shares take in part of that weight.", "These states are calculated without spin–orbit coupling, which would split Cs 5p.", "The remaining notes are on the crystal's structure and ground state.", "The gap in r²SCAN is typically 20 to 30% too narrow, by our tests."], "caution": "Some of these results are doubtful; see the notes after them.", "values": {"filled_shells": {"Cs 5p": {"electrons_per_atom": 5.9, "centre_eV": -7.91, "lower_mark_eV": -8.9, "upper_mark_eV": -6.6}, "Zn 3d": {"electrons_per_atom": 9.9, "centre_eV": -4.73, "lower_mark_eV": -5.5, "upper_mark_eV": -2.7}, "O 2p": {"electrons_per_atom": 5.4, "centre_eV": -1.96, "lower_mark_eV": -5.2, "upper_mark_eV": -0.3}}, "shares_within_0.3_eV_of_the_valence_band_top_percent": {"O 2p": 81, "Zn 3d": 15, "the rest": 4}, "shares_within_0.3_eV_of_the_conduction_band_bottom_percent": {"O 2p": 16, "Zn 3d": 2, "the rest": 82}, "shares_of_the_highest_filled_state_percent": {"O 2p": 80, "Zn 3d": 17, "the rest": 3}, "shares_of_the_lowest_empty_state_percent": {"O 2p": 13, "Zn 3d": 2, "the rest": 85}}, "structure": {"cell": {"a": 5.231, "b": 9.681, "c": 12.172}, "sites": [["Cs", "8j", 0.2495, 0.3778, 0], ["Zn", "4a", 0, 0, 0.25], ["Zn", "8g", 0, 0.2913, 0.25], ["O", "16k", 0.2094, 0.1389, 0.1681]], "relaxed_in": "r²SCAN", "starting_structure": "a calculated one from the Open Quantum Materials Database"}, "ground_state": {"method": "r²SCAN", "program": "our DFT code", "energy_above_hull_meV_per_atom": 0, "magnetic_order": "none"}, "notes_on_the_results": {"notes": ["The highest energy at which Cs 5p holds most of the states is −6.64 eV, and the next band begins 0.80 eV above that.", "The rest of the states lies in shells that aren't named, such as most elements' outer s, or in no orbital, as between the atoms. At the conduction-band bottom it is so large that the named shells are a poor description. Most metals' empty p shells aren't projected on, so their neighbours' counts and shares take in part of that weight."]}, "run_times": {"this_property": ["Our DFT code, r²SCAN single point with density of states (18 atoms, 6×6×6 k-mesh, 12×12×12 k-mesh for the density of states): 59 s on 16 vCPUs (Intel Xeon)."]}}